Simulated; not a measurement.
{"formula": "Yb4Ni13C4", "space_group": "Cmmm", "property": "a calculation that gave no result", "of": {"calculation": "small strains"}, "method": {"name": "small strains, for the crystal as relaxed in r²SCAN", "program": "The DFT code for the ground state"}, "notes": ["The remaining notes are on the crystal's structure and ground state.", "r²SCAN binds trivalent Yb too weakly, by about 0.6 eV for each Yb atom beyond its usual error, and divalent YbCl₂ by 0.4, in our tests against measurement. It also puts Yb's filled 4f levels too high, which narrows the gap of a compound of divalent Yb or closes it.", "r²SCAN can give a metal moments that are too large, or that the real one lacks, and can choose the wrong order."], "caution": "The crystal's structure or ground state is in some doubt; see the notes after the results.", "structure": {"cell": {"a": 11.637, "b": 11.819, "c": 3.833}, "sites": [["Yb", "4g", 0.1487, 0, 0], ["Yb", "4i", 0, 0.3094, 0], ["Ni", "2c", 0.5, 0, 0.5], ["Ni", "4e", 0.25, 0.25, 0], ["Ni", "4g", 0.3775, 0, 0], ["Ni", "8q", 0.1074, 0.1778, 0.5], ["Ni", "8q", 0.1813, 0.3922, 0.5], ["C", "4f", 0.25, 0.25, 0.5], ["C", "4j", 0, 0.0572, 0.5]], "relaxed_in": "r²SCAN", "starting_structure": "a calculated one from the Materials Project"}, "ground_state": {"method": "r²SCAN", "program": "dft", "energy_above_hull_meV_per_atom": 8, "magnetic_order": "antiferromagnetic", "kind_of_order_is_decided_in_this_method": false}, "notes_on_the_results": {"notes": ["A strained cell's electrons did not reach self-consistency.", "The remaining notes are on the crystal's structure and ground state.", "One compound that might be among its lowest competing phases, Yb₁₁Ni₆₀C₆ (from the Materials Project, space group Im-3m, with 77 atoms in its primitive cell), went uncalculated, so the energy above the hull may be too low.", "The magnetic order is undecided, since the lowest states are too close to rank with confidence."]}, "run_times": {"this_calculation": ["r²SCAN relaxation in a fixed cell for the elastic constants, with its SCF unconverged, 10 runs (42 atoms, 192 k-points, spin-polarised): 32 to 85 min each on 16 vCPUs, summing to 8.9 h.", "r²SCAN relaxation in a fixed cell for the elastic constants, 3 runs (42 atoms, 192 k-points, spin-polarised): from 88 min (5 steps) to 2.2 h (6 steps) on 16 vCPUs (Intel Xeon), summing to 5.9 h.", "Together these used 237 vCPU-hours."]}}